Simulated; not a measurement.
{"formula": "Hg(AsF6)Cl", "space_group": "C2", "property": "band gap", "method": {"name": "HSE06, without phonons or spin–orbit coupling, but for the values that name the coupling", "program": "dft", "known_error": "In our tests on 150 semiconductors to which it gave 1 to 4 eV, HSE06 missed the measured gap by 0.3 eV on average, and was up to about 1 eV too narrow in ionic ones."}, "notes": ["The change that spin–orbit coupling makes to the gap is from HSE06 made self-consistent with it.", "Coordinates of k are in the reciprocal axes of the conventional cell."], "structure": {"cell": {"a": 7.984, "b": 8.277, "c": 4.524, "beta": 103.69}, "sites": [["Hg", "2a", 0, 0, 0], ["As", "2a", 0, 0.5805, 0], ["Cl", "2b", 0, 0.1085, 0.5], ["F", "4c", 0.0956, 0.7374, 0.249], ["F", "4c", 0.101, 0.4371, 0.2533], ["F", "4c", 0.1777, 0.5866, 0.8372]], "relaxed_in": "r²SCAN", "starting_structure": "a calculated one from the Alexandria database"}, "values": {"band_gap_eV": 3.68, "gap_type": "indirect", "valence_top_at": "zone-boundary point k = (0.5, 0.5, −0.5)", "conduction_bottom_at": "Γ", "least_direct_gap_eV": 3.79, "least_direct_gap_at": "Γ", "band_gap_with_spin_orbit_eV": 3.67, "least_direct_gap_with_spin_orbit_eV": 3.75}, "ground_state": {"method": "r²SCAN", "program": "dft", "energy_above_hull_meV_per_atom": 0, "band_gap_eV": 2.64, "band_gap_with_spin_orbit_eV": 2.62, "magnetic_order": "none"}, "notes_on_the_results": {"notes": ["The remaining notes are on the crystal's structure and ground state.", "The crystal's relaxation began in space group P1 with 9 atoms in the primitive cell, and ended within 0.03 Å of the higher symmetry of space group C2."]}, "run_times": {"this_property": ["HSE06 single point with band energies, 2 runs (9 atoms): 14 s (36 k-points, bands at 2 k-points) and 19 s (72 k-points, bands at 5 k-points) on 16 vCPUs.", "HSE06+SOC single point with band energies (9 atoms, 36 k-points, bands at 2 k-points): 2.3 min on 16 vCPUs (Intel Xeon).", "Together these used 46 vCPU-minutes."]}}